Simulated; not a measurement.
{"formula": "CsLiIn2I8", "space_group": "P-3", "property": "Bader charges", "method": {"name": "r²SCAN+rVV10, with Bader's analysis of the density", "program": "our DFT code", "known_error": "In our tests on over 100 crystals, our DFT code's and VASP's mean charges of an element differed by 0.01 e in the median, and by about 0.3 e at most, in perchlorates, where our DFT code's match a calculation with all the electrons."}, "notes": ["A Bader charge is not an oxidation state: in a salt it's usually smaller, and in an alloy it also counts how the atoms share the space.", "Our own script averages the atoms' charges, and gives any maximum of the density on a bond between two like atoms of a non-metal or metalloid to those atoms.", "The values leave out spin–orbit coupling.", "The remaining notes are on the crystal's structure and ground state.", "The gap of a halide in r²SCAN+rVV10 is typically 25 to 35% too narrow, by our tests.", "With spin–orbit coupling a gap in r²SCAN+rVV10 is usually too narrow, so it needn't be nearer the real one than the gap without."], "structure": {"cell": {"a": 7.394, "c": 10.451}, "sites": [["Cs", "1a", 0, 0, 0], ["Li", "1b", 0, 0, 0.5], ["In", "2d", "1/3", "2/3", 0.2573], ["I", "2d", "1/3", "2/3", -0.0039], ["I", "6g", 0.022, 0.334, 0.6676]], "relaxed_in": "r²SCAN+rVV10", "starting_structure": "a calculated one from the Alexandria database"}, "values": {"mean_charges_e": {"Cs": 0.86, "Li": 0.91, "In": 1.14, "I": -0.51}, "mean_basin_volumes_Å3": {"Cs": 43.5, "Li": 4.2, "In": 21.7, "I": 50.5}}, "ground_state": {"method": "r²SCAN+rVV10", "program": "our DFT code", "energy_above_hull_meV_per_atom": 0, "magnetic_order": "none"}, "run_times": {"this_property": ["Our DFT code, r²SCAN+rVV10 single point with Bader charges (12 atoms, 81 k-points): 40 s on 4 vCPUs (Intel Xeon)."]}}